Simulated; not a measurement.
{"formula": "Zn2Al2S5", "space_group": "P2_1", "property": "lattice thermal conductivity", "of": {"temperature_K": 600}, "method": {"name": "the phonons' Boltzmann equation with three-phonon, four-phonon and isotope scattering, and wave-like tunnelling between branches, on forces from r²SCAN", "program": "The DFT code, phono3py 4.13 and FourPhonon 1.3, with our own scripts for the force constants", "known_error": "In our test of r²SCAN near 300 K on 44 crystals that are bonded in three dimensions, it lay typically 13% above single crystals' measured values and 50% above polycrystals', and one in ten was off by a factor of 2."}, "notes": ["The crystal is taken as perfectly ordered, and any mixing of its elements on one kind of site, as in a solid solution, would usually lower the conductivity, and greatly if their masses differ widely.", "The conductivity is a mean over directions, for the perfect lattice as it is at 0 K, whether or not that survives to this temperature.", "The force constants were fitted to the forces in 142 randomly displaced supercells, with Born charges found by perturbation theory with r²SCAN.", "The strongest bonds set the cubic forces' share, which says little of a loosely held atom.", "The carriers' medians are weighted by the heat that each mode carries, and that of the free path needn't be the product of the other two. These medians follow whichever modes still carry the heat, so more scattering can raise them.", "Branches are counted from the lowest at each wavevector.", "The phonons' mesh has 405 wavevectors, and a listed mode's share of the heat is that of all its equivalent wavevectors together. The modes nearest Γ also stand for the longer waves that the mesh misses, so their shares, and those of the lowest frequencies, depend on the mesh.", "Tunnelling between branches is in the conductivity, and is left out of the shares of the heat and of the medians.", "An element's sites are numbered in the order in which the structure lists them.", "Wavevectors q are in the reciprocal axes of the conventional cell.", "The remaining notes are on the crystal's structure and ground state.", "The gap in r²SCAN is typically 20 to 30% too narrow, by our tests."], "structure": {"cell": {"a": 6.508, "b": 6.148, "c": 9.895, "beta": 109.16}, "sites": [["Zn", "2a", 0.0304, 0, 0.3893], ["Zn", "2a", 0.2388, 0.9863, 0.8077], ["Al", "2a", 0.1614, 0.4996, -0.0001], ["Al", "2a", 0.3712, 0.4972, 0.3968], ["S", "2a", 0.0406, 0.6156, 0.4009], ["S", "2a", 0.1639, 0.1299, 0.0037], ["S", "2a", 0.2433, 0.6119, 0.8091], ["S", "2a", 0.3758, 0.1286, 0.4057], ["S", "2a", 0.4276, 0.6228, 0.1983]], "relaxed_in": "r²SCAN", "starting_structure": "a calculated one from the Materials Project"}, "values": {"conductivity_W_per_m_K": 4.1, "conductivity_by_axis_W_per_m_K": {"a": 3.9, "b": 4.8, "c": 3.6}, "isotopically_pure_conductivity_W_per_m_K": 4.1, "conductivity_in_100_nm_grains_W_per_m_K": 2.2, "conductivity_by_axis_within_one_100_nm_grain_W_per_m_K": {"a": 2.0, "b": 2.6, "c": 1.9}, "frequency_below_which_heat_is_carried_in_100_nm_grains_cm-1": {"50%": 50, "90%": 98}, "percent_of_heat_by_the_lowest_three_branches_in_100_nm_grains": 82, "lattice_thermal_diffusivity_mm2_per_s": 2.1, "isochoric_heat_capacity_MJ_per_m3_K": 1.92, "heat_carriers": {"median_free_path_nm": 92, "median_speed_km_per_s": 2.8, "median_lifetime_ps": 26, "percent_of_heat_capacity_that_carries_half_the_heat": 0.34}, "frequency_below_which_heat_is_carried_cm-1": {"50%": 40, "90%": 72}, "percent_of_heat_by_frequency_cm-1": {"0 to 20": 14, "20 to 40": 37, "40 to 60": 27, "60 to 80": 14, "80 to 100": 2, "100 to 120": 1, "over 120": 4}, "percent_of_heat_by_branch": {"1": 35, "2": 34, "3": 21, "4": 2, "5": 2, "6": 0, "7 to 54": 6}, "modes_that_carry_the_most_heat": [{"branch": 1, "at": "q = (0, 1/9, 0)", "equivalent_wavevectors": 2, "frequency_cm-1": 16, "speed_km_per_s": 2.8, "lifetime_ps": 180, "percent_of_heat": 3.6}, {"branch": 2, "at": "q = (0, 1/9, 0)", "equivalent_wavevectors": 2, "frequency_cm-1": 17, "speed_km_per_s": 2.6, "lifetime_ps": 180, "percent_of_heat": 3.0}, {"branch": 2, "at": "q = (1/9, 0, 0)", "equivalent_wavevectors": 2, "frequency_cm-1": 19, "speed_km_per_s": 3.0, "lifetime_ps": 140, "percent_of_heat": 2.9}, {"branch": 3, "at": "q = (1/9, 0, 0)", "equivalent_wavevectors": 2, "frequency_cm-1": 32, "speed_km_per_s": 5.1, "lifetime_ps": 45, "percent_of_heat": 2.8}, {"branch": 1, "at": "q = (1/9, 0, 0)", "equivalent_wavevectors": 2, "frequency_cm-1": 17, "speed_km_per_s": 2.9, "lifetime_ps": 140, "percent_of_heat": 2.7}, {"branch": 1, "at": "q = (1/9, 1/9, 0)", "equivalent_wavevectors": 4, "frequency_cm-1": 25, "speed_km_per_s": 2.9, "lifetime_ps": 71, "percent_of_heat": 2.5}, {"branch": 3, "at": "q = (0, 1/9, 0)", "equivalent_wavevectors": 2, "frequency_cm-1": 36, "speed_km_per_s": 5.7, "lifetime_ps": 30, "percent_of_heat": 2.5}, {"branch": 3, "at": "q = (1/9, 1/9, 0)", "equivalent_wavevectors": 4, "frequency_cm-1": 43, "speed_km_per_s": 4.7, "lifetime_ps": 25, "percent_of_heat": 2.4}], "heat_capacity_weighted_anharmonic_linewidth_percent_of_frequency": 2.6, "cubic_forces_at_classical_thermal_displacements_percent_of_harmonic": 25, "four_phonon_percent_of_heat_carrying_phonons_scattering": 13, "tunnelling_percent_of_conductivity": 5}, "ground_state": {"method": "r²SCAN", "program": "dft", "energy_above_hull_meV_per_atom": 15, "magnetic_order": "none"}, "notes_on_the_results": {"notes": ["The conductivity would be 15% higher without four-phonon scattering, and unchanged in the relaxation-time approximation.", "Our own correction for the longest sound waves, which phono3py's mesh samples poorly, gives 19% of the conductivity.", "The grains' walls are taken to scatter every phonon. The conductivity in grains includes 0.21 W/(m K) of tunnelling, which was calculated again with the walls' scattering added to the modes' widths. The values by axis within one grain include tunnelling.", "Tunnelling isn't calculated again for the mean values without four-phonon scattering and with one isotope of each element, but is held at 0.21 W/(m K).", "By the fitted force constants, the lowest optical mode at Γ is 77 cm⁻¹, with 55% of its kinetic energy on Zn (34% on Zn1 and 22% on Zn2) and 35% on S; and the lowest mode of the waves that double the cell, at q = (0, 0, 1/2), is 45 cm⁻¹, moving the atoms mostly along a, with 49% of its kinetic energy on Zn (37% on Zn1 and 12% on Zn2), 40% on S (16% on S4 and 12% on S1) and 11% on Al (10% on Al2). A mode can be low because its atoms are heavy, so these shares needn't show which atom is held most loosely.", "A separate calculation of its harmonic spectrum, by frozen waves, found no imaginary mode at its own wavevectors."]}, "run_times": {"this_property": ["Drawing of randomly displaced supercells: 3 s on 4 vCPUs (AMD EPYC).", "r²SCAN single point, 146 runs: from 5 s (54 atoms, 2×2×2 k-mesh) to 29 s (90 atoms, 12 k-points) on 16 vCPUs (AMD EPYC), summing to 30 min.", "r²SCAN DFPT permittivity and Born charges with their ground state (18 atoms, 24 k-points, further k-points of its own for the field's response): 15 s on 16 vCPUs (AMD EPYC).", "phono3py and FourPhonon, phonon Boltzmann transport with three-phonon scattering and randomly sampled four-phonon processes, after a fit of force constants to given forces (18 atoms, 405 three-phonon q-points): 10 min on 16 vCPUs (AMD EPYC).", "Together these used 11 vCPU-hours."]}}